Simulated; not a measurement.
{"series": "Selective deposition: a molecule's loss from a layer of each inhibitor on Ru(0001), with a quarter layer of O in hcp hollows (2×2), by heat", "what_changes": "the inhibitor", "about": "These values are gathered from the members' own records, and the series may have further members that aren't given here. A pair of members is compared in the methods that have both. The methods disagree on it if two put it in opposite orders, each by more than any stated margin, and it's otherwise too close to tell if one is within that margin. Signs are counted likewise. A percentage is null where the mean size is within the margin. Agreement between methods doesn't show that they're right.", "quantities": [{"quantity": "the energy of the fastest reaction's top, from the reactants, in eV", "methods_and_checks": ["Each member is the first loss from one small, full layer, of a molecule from its better-held half (or of the nearest pairs, for a disulfide). A molecule's going back as it came is left out of the losses by heat. Which sorts were searched depends on what lies near those molecules, such as a proton of the face's, so a difference between members may be their packings' doing. A lower path, or another reaction altogether, may exist. Plane-wave PAW DFT on slabs in the DFT code. Learned potentials proposed the structures, r²SCAN+rVV10 converged them, and any other method is a single point on those. Energies have no zero-point terms. The fastest of the searched reactions is taken for each member, by transition-state theory at 250 °C and 10 Pa, so its sort can change along the series. No rate can exceed the gas's collisions with a site. A star marks what is bound to the surface, and an amorphous face is one small patch, whose sites may not be typical. A product can fall back until its by-product leaves, or until a further step uses it up, which is assumed to take a second. An H atom that splits off an arriving molecule on a metal is assumed not to return. This method's transition states missed our check against measurements: r²SCAN+rVV10 put 18 of 19, mostly of small molecules on silicon and metals, lower against the gas than experiments do, and was off by 0.38 eV on average (76% of their mean size, or 3.7 decades in a rate at 250 °C), and rev-vdW-DF2 by 0.30 eV (59%). A second check judged r²SCAN+rVV10's mean errors by pass marks that we fixed beforehand. Its measurements are mostly of small molecules, and its desorptions mostly of weakly bound ones, near 200 K. The 55 free-energy barriers to desorption from metals were 22% off, mostly too high, which passes, but is no better than guessing one value for all (rev-vdW-DF2 was 30% off, mostly too low, and misses). Without Au and Ag r²SCAN+rVV10's error is 32%, which would miss. The 31 on bare oxides and graphite were 18% off, which passes (rev-vdW-DF2 was 29% off, and misses). The 20 prefactors of desorption were 1.5 decades off, mostly too high, which only just passes, but is no better than guessing one value for all. The 16 free-energy barriers to a first reaction on metals were 26% off, mostly too low, which misses (rev-vdW-DF2 was 26% off, mostly too low, and misses). The 14 free-energy barriers to a layer's decomposition on metals were 51% off, mostly too high, which misses, and is no better than guessing one value for all (rev-vdW-DF2 was 50% off, and misses). The worst was four times too high, in a perfect layer that left its fragments no free site, and 3 more layers gave no value. The 10 chances that a precursor reacts at a collision were 4.2 decades off, too high in 8, which misses, and is no better than guessing one value for all (rev-vdW-DF2 was 4.0 decades off, too high in 8, and misses). About half of those references are our estimates from the dose that saturates a face, whereas the calculation is for its best site. The 12 chances that H₂ or CH₄ reacts at a collision with a metal were 1.6 decades off, too high in 12, which passes (rev-vdW-DF2 was 1.0 decades off, too high in 10, and passes). The 43 full layers' densities were 27% off, which misses. On metals the outcome was right for 42 of 43 molecules that react on heating, and 18 of 27 that leave whole, which misses. Another 5 of its slowest cases hadn't ended. No rate was checked for a precursor of Mo, Ru or Hf, on a native oxide, or for any precursor on a layer. These are calculated steps on ideal slabs, and no forecast of whether or where a film grows, even where the methods agree. A rule that we built on such steps called 22 of 50 published cases of selective deposition rightly (44%), where always saying “no selectivity” gets 25."], "members": [{"member": "BuSH [butanethiol]", "note": "C₄H₉S* → C₄H₉* + S*. Its top is the highest structure on the lowest way through all that DFT's search calculated, and may be no true saddle. Its cell is the wider one. This scission counts as the fastest, as its top is crossed far more often than any other loss is completed. The layer is crowded, in that its weakest molecule gains 0.9 eV less than a lone one in r²SCAN+rVV10. Any one molecule's loss can relieve that, so a fast loss may only thin the layer. In C₄H₉S* → C₄H₉* + S* nothing was followed to the gas. Its products were reached by no joined path, and may still lie far above their lowest places. So the molecule may decompose nearly as fast as it crosses that top. Some states of C₄H₉S* → C₄H₉* + S* were found at another of the layer's molecules than its first path, so the atoms that are listed for those may be a bystander's.", "r²SCAN+rVV10": 0.74, "rev-vdW-DF2": 0.75, "optB88-vdW": 0.71}, {"member": "SiMe₃(NMe₂) [(dimethylamino)trimethylsilane]", "note": "C₃H₉Si* → CH₃* + C₂H₆Si*. Its cell is the wider one. In C₃H₉Si* → CH₃* + C₂H₆Si* nothing was followed to the gas. Its products lie where the path ended, which may be far above their lowest places. So the molecule may decompose nearly as fast as it crosses that top. Only the scission of one of each molecule's Si–C bonds was searched. Its other bonds may part far sooner.", "r²SCAN+rVV10": 0.99, "rev-vdW-DF2": 1.04, "optB88-vdW": 1.17}], "agreement": {"margin": 0.03, "all methods": {"on_each_member's_sign": {"agree": 2, "disagree": 0}, "on_each_pair's_order": {"agree": 1, "disagree": 0}}, "rev-vdW-DF2 against r²SCAN+rVV10": {"on_each_member's_sign": {"agree": 2, "disagree": 0}, "on_each_pair's_order": {"agree": 1, "disagree": 0}, "mean_difference": 0.03, "mean_absolute_difference_as_percent_of_the_mean_size": 3.5, "mean_absolute_difference_in_changes_between_members_as_percent_of_their_mean_size": 16.0}, "optB88-vdW against r²SCAN+rVV10": {"on_each_member's_sign": {"agree": 2, "disagree": 0}, "on_each_pair's_order": {"agree": 1, "disagree": 0}, "mean_difference": 0.075, "mean_absolute_difference_as_percent_of_the_mean_size": 12.1, "mean_absolute_difference_in_changes_between_members_as_percent_of_their_mean_size": 84.0}}}]}